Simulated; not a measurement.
{"formula": "Ba2LaSnS5", "space_group": "Cmc2_1", "property": "electric field gradients and quadrupole couplings", "method": {"name": "r²SCAN+rVV10", "program": "dft", "known_error": "In our tests on 74 crystals, 83 quadrupole couplings of various elements lay typically 10% from the measured ones, and within 25% four times in five, though small ones can be far off."}, "notes": ["The gradients are for atoms at rest. Vzz is the tensor's principal value of largest size. A coupling is the size of eQVzz/h, for the isotope's tabulated quadrupole moment Q (Stone, IAEA, INDC(NDS)-0833, 2021). A site's number counts its element's sites in the structure's order.", "Spin–orbit coupling is left out, which can move the gradients at and beside Sn. In our tests it moved some heavy elements' by next to nothing, and Bi's in Bi₂Se₃ by over half."], "caution": "Some of these results are doubtful; see the notes after them.", "structure": {"cell": {"a": 4.508, "b": 17.993, "c": 12.454}, "sites": [["Ba", "4a", 0, 0.1125, 0], ["Ba", "4a", 0, 0.128, 0.3709], ["La", "4a", 0, 0.2121, 0.668], ["Sn", "4a", 0, 0.4561, 0.2331], ["S", "4a", 0, 0.0448, 0.6473], ["S", "4a", 0, 0.2898, 0.0215], ["S", "4a", 0, 0.3198, 0.3167], ["S", "4a", 0, 0.365, 0.6831], ["S", "4a", 0, 0.4952, 0.9155]], "relaxed_in": "r²SCAN+rVV10", "starting_structure": "a calculated one from the Alexandria database"}, "values": {"sites": {"Ba1": {"Vzz_1e21_V_per_m2": 5.55, "asymmetry": 0.37, "isotope": "137Ba", "quadrupole_coupling_size_MHz": 31.7, "highest_NQR_line_MHz": 16.2}, "Ba2": {"Vzz_1e21_V_per_m2": -8.75, "asymmetry": 0.14, "isotope": "137Ba", "quadrupole_coupling_size_MHz": 49.9, "highest_NQR_line_MHz": 25.1}, "La": {"Vzz_1e21_V_per_m2": 8.38, "asymmetry": 0.3, "Vzz_axis": "at 80° to its shortest bond (to S)", "isotope": "139La", "quadrupole_coupling_size_MHz": 41.7, "highest_NQR_line_MHz": 8.86}, "Sn": {"Vzz_1e21_V_per_m2": 16.7, "asymmetry": 0.84}, "S1": {"Vzz_1e21_V_per_m2": 14.4, "asymmetry": 0.27, "isotope": "33S", "quadrupole_coupling_size_MHz": 24.2, "highest_NQR_line_MHz": 12.2}, "S2": {"Vzz_1e21_V_per_m2": 1.24, "asymmetry": 0.61, "isotope": "33S", "quadrupole_coupling_size_MHz": 2.08, "highest_NQR_line_MHz": 1.1}, "S3": {"Vzz_1e21_V_per_m2": 7.5, "asymmetry": 0.37, "isotope": "33S", "quadrupole_coupling_size_MHz": 12.6, "highest_NQR_line_MHz": 6.43}, "S4": {"Vzz_1e21_V_per_m2": -1.1, "asymmetry": 0.29, "isotope": "33S", "quadrupole_coupling_size_MHz": 1.85, "highest_NQR_line_MHz": 0.936}, "S5": {"Vzz_1e21_V_per_m2": 12.2, "asymmetry": 0.28, "isotope": "33S", "quadrupole_coupling_size_MHz": 20.5, "highest_NQR_line_MHz": 10.4}}}, "ground_state": {"method": "r²SCAN+rVV10", "program": "dft", "energy_above_hull_meV_per_atom": 56, "magnetic_order": "none"}, "notes_on_the_results": {"notes": ["At Ba1, Ba2, Sn, S1, S2, S3, S4 and S5, a coarser mesh of k-points may change the gradient by up to a quarter, or by 0.04 × 10²¹ V/m² where it is small.", "Where the asymmetry is near 1, Vzz's sign and axis say little."]}, "run_times": {"this_property": ["r²SCAN+rVV10 single point with electric field gradients, 2 runs (18 atoms): 25 s (180 k-points) and 53 s (432 k-points) on 16 vCPUs (AMD EPYC)."]}}